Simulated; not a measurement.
{"formula": "C18H8B2N4O4", "space_group": "P-1", "property": "band gap under pressure", "method": {"name": "r²SCAN+rVV10, from cells of slightly less and more volume with the shape and atoms relaxed, at 0 K", "program": "dft", "known_error": "In our tests of r²SCAN on nine mostly stiff crystals without moments, the gap's dE/d ln V was on average 1.0 eV from the measured one and its dE/dP 7 meV per GPa, though a soft crystal's error per GPa can be many times that."}, "notes": ["Its molecules, chains or layers are only weakly bound to one another, so the modulus, and any slope per GPa, is rough."], "caution": "Some of these results are doubtful; see the notes after them.", "values": {"gap_slope_with_pressure_meV_per_GPa": -59.2, "gap_slope_with_log_volume_eV": 0.7, "least_direct_gap_slope_with_log_volume_eV": -0.03, "hydrostatic_bulk_modulus_GPa": 11.8}, "structure": {"cell": {"a": 5.755, "b": 5.941, "c": 12.451, "alpha": 100.1, "beta": 95.9, "gamma": 107.95}, "sites": [["C", "2i", 0.0434, 0.2751, 0.0818], ["C", "2i", 0.068, 0.6036, 0.985], ["C", "2i", 0.1336, 0.3905, 0.7473], ["C", "2i", 0.1292, 0.6951, 0.6497], ["C", "2i", 0.1246, 0.4181, 0.3867], ["C", "2i", 0.1216, 0.7234, 0.2895], ["C", "2i", 0.2652, 0.604, 0.7172], ["C", "2i", 0.257, 0.6292, 0.3579], ["C", "2i", 0.3246, 0.7105, 0.027], ["H", "2i", 0.232, 0.3072, 0.798], ["H", "2i", 0.2153, 0.8896, 0.2646], ["H", "2i", 0.4628, 0.6911, 0.7445], ["H", "2i", 0.4529, 0.7179, 0.3882], ["B", "2i", -0.0007, 0.1007, 0.4607], ["O", "2i", 0.2095, 0.8945, 0.6049], ["O", "2i", 0.2075, 0.2913, 0.4547], ["N", "2i", 0.1323, 0.1695, 0.1332], ["N", "2i", 0.467, 0.2044, 0.9365]], "relaxed_in": "r²SCAN+rVV10", "starting_structure": "a measured one from the Crystallography Open Database"}, "ground_state": {"method": "r²SCAN+rVV10", "program": "dft", "energy_above_hull_meV_per_atom": 457, "band_gap_eV": 0.54, "magnetic_order": "none"}, "notes_on_the_results": {"notes": ["With 2% less and more volume (steps of 0.02 in ln V), and the shape and atoms relaxed, the pressure changes by +0.26 and −0.22 GPa, which is a bulk modulus of 11.8 GPa. Each 1% of volume changes a by 0.52%, b by 0.25% and c by 0.23%, and the angles too.", "The r²SCAN+rVV10 gap changes by −14 meV when squeezed and by +14 meV when stretched, so dE/d ln V is 0.70 eV and dE/dP is −59.2 meV per GPa.", "The least direct gap changes by +1 meV when squeezed and by 0 meV when stretched, so its dE/d ln V is −0.03 eV and its dE/dP is 2.3 meV per GPa.", "A slope of under 1 eV in the volume is within the method's error, so even its sign is unsure.", "The remaining notes are on the crystal's structure and ground state.", "Its volume ends 6% smaller than in the measured structure from which it began. The calculation leaves out thermal and zero-point expansion.", "In our tests on crystals of molecules, so narrow a gap in r²SCAN+rVV10 was typically 25 to 40% narrower than HSE06's, which may itself be too narrow."]}, "run_times": {"this_property": ["r²SCAN+rVV10 relaxation in a fixed cell, 11 runs (36 atoms, 120 k-points): from 12 s (1 step) to 71 s (7 steps) on 16 vCPUs, summing to 7.2 min.", "r²SCAN+rVV10 single point with band energies, 3 runs (36 atoms, 72 k-points, bands at 51 k-points): 9 to 40 s each on 16 vCPUs, summing to 71 s.", "Together these used 2.2 vCPU-hours."]}}